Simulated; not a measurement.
{"formula": "Mg3ReH7", "space_group": "P6_3/mmc", "property": "vacancy", "of": {"defect": "Re vacancy", "charge": 0}, "method": {"name": "r²SCAN supercell, relaxed in a fixed cell", "program": "dft", "known_error": "In 25 pure metals the vacancy's energy was 0.3 eV from the measured one on average and up to 1.1 eV off, and five vacancies other than O's in compounds with a gap were 0.2 to 1.1 eV too low; no alloy or metallic compound was checked, and of magnetic compounds only two oxides, whose O vacancies were 0.3 and 0.9 eV too high."}, "notes": ["Only the neutral defect was calculated, though in a crystal with a gap a charged one may cost less.", "The values leave out spin–orbit coupling.", "The remaining notes are on the crystal's structure and ground state.", "The gap in r²SCAN is typically 20 to 30% too narrow, by our tests."], "structure": {"cell": {"a": 4.822, "c": 10.553}, "sites": [["Mg", "2b", 0, 0, 0.25], ["Mg", "4f", "1/3", "2/3", 0.0686], ["Re", "2a", 0, 0, 0], ["H", "2c", "1/3", "2/3", 0.25], ["H", "12k", 0.1685, 0.337, 0.5981]], "relaxed_in": "r²SCAN", "starting_structure": "a calculated one from the Materials Project"}, "values": {"formation_energy_with_its_atom_put_in_its_element_eV": null, "element_as": null, "change_of_net_moment_muB": null}, "ground_state": {"method": "r²SCAN", "program": "dft", "energy_above_hull_meV_per_atom": 0, "magnetic_order": "none"}, "notes_on_the_results": {"notes": ["Its energy isn't settled. Of the 46 atoms over 5.1 Å away, it moves 2 by more than the 0.5 Å that is allowed. The largest such move is Mg's 0.55 Å, so the supercell may be too small for it, or the crystal unstable. The crystal itself has a lower form, into which the defect lets it relax. With the atom put back, the supercell of 88 atoms relaxes to 2 meV per atom under the crystal, or 0.22 eV in all. There Mg has moved furthest, by 0.36 Å, and to within 0.1 Å the space group is Cc. In a supercell of 88 atoms that repeats every 9.6 Å, the calculation gave 4.12 eV for the vacancy, against hcp Re (space group P6_3/mmc). The vacancy is set against the supercell relaxed without it, which lies 0.22 eV under the undistorted crystal. The cell's net moment changed by 1.00 μB. A lone vacancy's energy in this crystal may be very different, so nothing here counts as a value. A learned potential (PET-OMat) finds the crystal itself ready to distort, as DFT does, so DFT started from the undistorted crystal. There was no general search for other minima, and one may be lower. Five further starting structures for DFT had a new bond or two between the vacancy's anions, or one anion moved into the empty site. One of the first kind gave the lowest form, though those anions moved apart again. Its lead over the other forms may include the crystal's own gain."]}, "run_times": {"this_property": ["The learned potential PET-OMat, relaxations of a supercell with a vacancy (87 atoms, 1 defect position): 2.0 min on 16 vCPUs (AMD EPYC).", "r²SCAN relaxation in a fixed cell, 13 runs (2×2×2 k-mesh): from 15 s (87 atoms, 8 steps) to 67 s (87 atoms, spin-polarised, 8 steps) on 16 vCPUs (AMD EPYC), summing to 8.3 min.", "r²SCAN single point, 15 runs: from 17 s (87 atoms, 2×2×2 k-mesh, spin-polarised) to 94 s (87 atoms, 3×3×3 k-mesh, spin-polarised) on 16 vCPUs (AMD EPYC), summing to 7.8 min.", "r²SCAN single point, 2 runs (22 atoms): 6 s (32 k-points) and 7 s (108 k-points) on 4 vCPUs (AMD EPYC).", "Together these used 4.8 vCPU-hours.", "Its runs, timed or not, include those on the perfect crystal, but not any shared ones behind its element's energy."]}}